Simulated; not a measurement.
{"formula": "Pt8Sn", "space_group": "I4/mmm", "property": "electric field gradients and quadrupole couplings", "method": {"name": "r²SCAN", "program": "dft", "known_error": "These runs use's own PAW data, which differ from the ground state's."}, "notes": ["The gradients are for atoms at rest. Vzz is the tensor's principal value of largest size. A site's number counts its element's sites in the structure's order.", "Spin–orbit coupling is left out, which can move the gradients at and beside Pt and Sn. In our tests it moved some heavy elements' by next to nothing, and Bi's in Bi₂Se₃ by over half."], "caution": "Some of these results are doubtful; see the notes after them.", "structure": {"cell": {"a": 8.427, "c": 3.977}, "sites": [["Pt", "8h", 0.3336, 0.3336, 0], ["Pt", "8i", 0.3335, 0, 0], ["Sn", "2a", 0, 0, 0]], "relaxed_in": "r²SCAN", "starting_structure": "a calculated one from the Alexandria database"}, "values": {"sites": {"Pt1": {"Vzz_1e21_V_per_m2": -4.54, "asymmetry": 0.08, "Vzz_axis": "at right angles to c"}, "Pt2": {"Vzz_1e21_V_per_m2": 2.52, "asymmetry": 0.08, "Vzz_axis": "at right angles to c (along its bonds to Pt and Sn)"}, "Sn": {"Vzz_1e21_V_per_m2": 0.41, "asymmetry": 0.0}}}, "ground_state": {"method": "r²SCAN", "program": "dft", "energy_above_hull_meV_per_atom": 5, "magnetic_order": "none"}, "notes_on_the_results": {"notes": ["At Pt1, a coarser mesh of k-points changes the gradient by 5%.", "At Pt2, a coarser mesh of k-points changes the gradient by 9%.", "By Löwdin's projections in the DFT code, Pt1's d orbitals hold 9.02 electrons, and dxy + dx²−y² − (dxz + dyz)/2 − dz² is +0.05, with z along the axis of Vzz; Pt2's d orbitals hold 8.99 electrons, and dxy + dx²−y² − (dxz + dyz)/2 − dz² is −0.05, with z along the axis of Vzz. These counts move charge from anions to cations, so they compare only between sites with like neighbours, and to about 0.03 electron. A positive imbalance makes Vzz more positive, but uneven p orbitals, which aren't counted, often outweigh it.", "The gradient at Pt1 and Pt2 is what is left of large parts that cancel.", "At Sn, a coarser mesh of k-points may change the gradient by up to a quarter, or by 0.04 × 10²¹ V/m² where it is small.", "We haven't compared a gradient at Pt1 and Pt2 with measurement, so the known error doesn't cover it."]}, "run_times": {"this_property": ["r²SCAN single point with electric field gradients (9 atoms, 3,000 k-points): 2.5 min on 4 vCPUs (Intel Xeon).", "r²SCAN single point with electric field gradients on a coarser k-mesh as a check (9 atoms, 1,280 k-points): 31 s on 4 vCPUs (Intel Xeon).", "r²SCAN single point (9 atoms, 648 k-points): 29 s on 4 vCPUs (AMD EPYC).", "Together these used 14 vCPU-minutes."]}}